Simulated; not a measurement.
{"formula": "YAlIrO6", "space_group": "P-31c", "property": "refractive index and optical absorption", "method": {"name": "r²SCAN by independent particles, moved to HSE06's gap, without excitons, local fields, phonons or spin–orbit coupling", "program": "dft", "known_error": "We have no test on magnets, and in our tests on 54 other crystals with direct gaps over 1.2 eV, it missed the refractive index measured below the gap by 3% on average."}, "notes": ["Spin–orbit coupling, which is left out, may change the gap and this spectrum.", "The onsets share the error of HSE06's gap. In our one test on a magnet of a 4d or 5d metal HSE06's gap was about 2 eV wider than the measured one, and in 44 magnetic insulators of 3d metals it missed by 0.7 eV on average.", "The remaining notes are on the crystal's structure and ground state.", "The magnetic orders were compared without spin–orbit coupling, which is strong on Ir, and can change which is lowest.", "r²SCAN can choose the wrong magnetic order, or give one to a crystal that really has none."], "caution": "Some of these results are doubtful; see the notes after them.", "structure": {"cell": {"a": 5.009, "c": 9.732}, "sites": [["Y", "2b", 0, 0, 0], ["Al", "2c", "1/3", "2/3", 0.25], ["Ir", "2d", "2/3", "1/3", 0.25], ["O", "12i", 0.0043, 0.3643, 0.143]], "relaxed_in": "r²SCAN", "starting_structure": "a calculated one from the Alexandria database"}, "values": {"refractive_index_at_long_wavelengths": 2.48, "electronic_permittivity": 6.14, "refractive_index_at_589_nm": 3.26, "refractive_index_at_589_nm_by_polarisation": {"across c": 3.4, "along c": 2.95}, "birefringence_at_long_wavelengths": 0.22, "birefringence_at_589_nm": 0.686, "abbe_number": null, "onset_of_direct_absorption_at_1_per_μm_eV": 2.05, "onset_above_band_gap_eV": 0.28, "onset_of_direct_absorption_at_10_per_μm_eV": 2.26, "direct_absorption_at_589_nm_per_μm": 2.4, "efficiency_of_an_ideal_solar_cell_0.5_μm_thick_by_direct_absorption_percent": 18.6}, "ground_state": {"method": "r²SCAN", "program": "dft", "energy_above_hull_meV_per_atom": 18, "magnetic_order": "antiferromagnetic", "kind_of_order_is_decided_in_this_method": false}, "notes_on_the_results": {"notes": ["Every transition is moved up by 1.21 eV, which makes the least direct gap 1.95 eV, as in HSE06. The band gap in HSE06 is 1.77 eV, and without phonons nothing is absorbed between the two.", "The transition across r²SCAN's least direct gap is forbidden or nearly so: its Kane energy 2|p|²/m is under 0.01 eV. No transition at that point up to 3.0 eV higher has a mean Kane energy of 1 eV.", "The polarisations' onsets lie close together: their spread, from where one reaches 1 per μm to where all do, is 0.07 eV.", "Up to 9 eV, the mean ε₂, smoothed, has peaks of 7.8 at 2.6 eV, 5.4 at 3.1 eV, 4.6 at 4.2 eV and 5.5 at 8.0 eV.", "Light of 589 nm lies above the direct gap, so the index there is the real part of a complex one, which we haven't tested and which can change fast with the wavelength. The mean index rises by 0.2963 from 656 to 486 nm, for an Abbe number of 7.7, which doesn't count, since the crystal absorbs at or near those wavelengths.", "Sunlight (AM1.5G) offers 20.6 mA/cm² above the band gap of 1.77 eV, of which a film 500 nm thick on a mirror, with no reflection at its front, absorbs 13.9 by direct transitions. With only the radiative loss of a perfect absorber with that gap, a film's efficiency would be 18.6%. That is as uncertain as the absorption near the edge.", "The shift exceeds the gap that it corrects, so the strength of the absorption near the edge is uncertain. Where that absorption is strong, the index is uncertain too, even at long wavelengths. In a magnet one shift for all transitions is crude, and those within an ion's own shell, which colour many such crystals, are missing. Its magnetic order, with its orbitals, has less symmetry than the given structure, and so adds to any difference between polarisations. Domains, or warmth, would average that part out. If p, d or f levels of Ir form a band edge, spin–orbit coupling mixes them, which can brighten a weak or forbidden transition, though not one that parity forbids.", "The order of its spins splits polarisations that the given structure makes alike, so the spread of the onsets is unsure, and the birefringence may owe something to that order.", "HSE06 can hold up moments and open a false gap in a compound of a 4d or 5d metal that is really a metal, as many ruthenates and molybdates are.", "The remaining notes are on the crystal's structure and ground state.", "The magnetic order is undecided, since the states that were compared may fill their orbitals differently.", "Without a U, the gap in r²SCAN of a compound with moments on an open d shell can be several times too narrow."]}, "run_times": {"this_property": ["HSE06 single point with band energies (36 atoms, 16 k-points, bands at 6 k-points, spin-polarised): 2.4 min on 16 vCPUs (AMD EPYC).", "r²SCAN single point with independent-particle optics, 2 runs (36 atoms, 90 k-points, spin-polarised): 40 s (1 k-point for the optics, 85 empty bands) and 24 min (137 empty bands) on 16 vCPUs (AMD EPYC).", "Together these used 7.2 vCPU-hours."]}}